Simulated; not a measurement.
{"formula": "Ca2LaTaO6", "space_group": "Pc", "property": "Pockels effect", "method": {"name": "r²SCAN perturbation theory for χ⁽²⁾, the Raman tensors, the Born charges and the vibrations at Γ, in a clamped cell at 0 K and at low optical frequency", "program": "The DFT code, with our own scripts for combining those by Veithen, Gonze and Ghosez's formula", "known_error": "In our tests on ten bulk crystals with gaps over 1.5 eV in r²SCAN, a main entry was typically 16% from the measured one and 0.6 to 1.3 times it, but three or four times off against films of AlN and GaN, and other entries were rougher."}, "notes": ["r is in Voigt's notation, with x along a, y along b and z normal to both. Symmetry gives the entries that aren't listed, and all change sign in the inverted crystal.", "Each largest value is over all polarisations of the light and directions of the field. The field's sense, which isn't given, is the one that makes r positive, and its parts' signs follow that.", "A field E changes the refractive index n by −n³rE/2.", "The electrons' and the ions' parts are given for the six largest entries only.", "The values leave out spin–orbit coupling.", "The remaining notes are on the crystal's structure and ground state.", "In a wide-gap oxide of Ti, V, Nb, Ta, Mo or W, the gap in r²SCAN is typically 0 to 15% below the measured edge of absorption, by our tests."], "structure": {"cell": {"a": 5.661, "b": 5.901, "c": 9.926, "beta": 124.64}, "sites": [["Ca", "2a", 0, 0.1954, 0], ["Ca", "2a", 0.2287, 0.2478, 0.7458], ["La", "2a", 0.4611, 0.3029, 0.4909], ["Ta", "2a", 0.7268, 0.2476, 0.2435], ["O", "2a", 0.0669, 0.068, 0.2984], ["O", "2a", 0.3899, 0.4278, 0.1931], ["O", "2a", 0.4829, 0.0307, 0.6759], ["O", "2a", 0.6167, 0.2979, 0.0162], ["O", "2a", 0.8459, 0.1951, 0.4742], ["O", "2a", 0.9691, 0.4708, 0.8132]], "relaxed_in": "r²SCAN", "starting_structure": "a calculated one from the Materials Project"}, "values": {"largest_r_pm_per_V": 3.7, "largest_n3r_pm_per_V": 30.8, "largest_n3r_over_the_permittivity_along_the_field_pm_per_V": 1.19, "of_the_largest_r": {"light_polarised": "at θ = 69° from z and φ = 180° from x", "field": "at θ = 60° from z and φ = 180° from x", "electrons_part_pm_per_V": 0.45, "ions_part_pm_per_V": 3.25, "clamped_permittivity_along_the_field": 32.7, "vibrations_that_give_most": [{"frequency_cm-1": 90, "part_pm_per_V": 1.6, "kinetic_energy": "56% on La, 25% on O and 17% on Ca"}, {"frequency_cm-1": 151, "part_pm_per_V": 0.65, "kinetic_energy": "40% on O, 33% on La, 14% on Ca and 14% on Ta"}]}, "of_the_largest_n3r_over_the_permittivity": {"light_polarised": "at θ = 53° from z and φ = 112° from x", "field": "at θ = 74° from z and φ = 82° from x", "refractive_index": 2.019, "r_pm_per_V": 3.34, "electrons_part_pm_per_V": 0.61, "ions_part_pm_per_V": 2.73, "clamped_permittivity_along_the_field": 23.0, "vibrations_that_give_most": [{"frequency_cm-1": 154, "part_pm_per_V": 0.96, "kinetic_energy": "59% on La, 20% on Ta and 17% on O"}, {"frequency_cm-1": 287, "part_pm_per_V": 0.41, "kinetic_energy": "49% on O and 46% on Ca"}]}, "r_pm_per_V": {"r23": -2.79, "r42": -2.66, "r51": 2.64, "r13": 2.37, "r11": -1.91, "r31": 1.81, "r33": -1.4, "r62": 1.29, "r21": 0.5, "r53": 0.06}, "electrons_parts_pm_per_V": {"r23": -0.48, "r42": -0.49, "r51": 0.37, "r13": 0.35, "r11": -0.24, "r31": 0.2}, "ions_parts_pm_per_V": {"r23": -2.31, "r42": -2.17, "r51": 2.27, "r13": 2.02, "r11": -1.67, "r31": 1.61}, "refractive_indices_for_light_polarised": {"at θ = 20° from z and φ = 180° from x": 2.003, "along b": 2.032, "at θ = 70° from z and φ = 0° from x": 2.044}}, "ground_state": {"method": "r²SCAN", "program": "dft", "energy_above_hull_meV_per_atom": 0, "magnetic_order": "none"}, "notes_on_the_results": {"notes": ["The electrons' response keeps r²SCAN's own gap, which is about 4.6 eV on its k-mesh, though a mesh can miss the band edges. The cell is clamped, as above its acoustic resonances, so the part that a piezoelectric strain adds is left out.", "The product n³r is largest for about the same light and field as r."]}, "run_times": {"this_property": ["r²SCAN DFPT Raman tensors and χ⁽²⁾ with their ground state (20 atoms, 18 k-points, further k-points of its own for the field's response): 64 s on 16 vCPUs (AMD EPYC).", "r²SCAN DFPT Γ-point phonons, permittivity and Born charges with their ground state (20 atoms, 36 k-points, further k-points of its own for the field's response): 2.3 min on 4 vCPUs (AMD EPYC 9R45).", "Together these used 26 vCPU-minutes."]}}